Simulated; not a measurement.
{"formula": "Rb2PbTe3O12", "space_group": "R-3m", "property": "refractive index and optical absorption", "method": {"name": "r²SCAN by independent particles, moved to HSE06's gap, without excitons, local fields, phonons or spin–orbit coupling", "program": "dft", "known_error": "In our tests on 54 crystals with direct gaps over 1.2 eV, it missed the refractive index measured below the gap by 3% on average, while Abbe numbers were about a quarter too high, and absorption near the edge was often only half the measured."}, "notes": ["If p, d or f levels of Pb and Te form a band edge, spin–orbit coupling mixes them, which can brighten a weak or forbidden transition, though not one that parity forbids.", "The onsets share the error of HSE06's gap. In our tests on 150 semiconductors to which it gave 1 to 4 eV, HSE06 missed the measured gap by 0.3 eV on average, and was up to about 1 eV too narrow in ionic ones.", "The remaining notes are on the crystal's structure and ground state.", "The gap in r²SCAN is typically 20 to 30% too narrow, by our tests."], "values": {"refractive_index_at_long_wavelengths": 1.89, "electronic_permittivity": 3.56, "refractive_index_at_589_nm": 1.95, "refractive_index_at_589_nm_by_polarisation": {"across c": 1.95, "along c": 1.94}, "birefringence_at_long_wavelengths": 0.001, "birefringence_at_589_nm": 0.007, "abbe_number": null, "onset_of_direct_absorption_at_1_per_μm_eV": 3.16, "onset_above_band_gap_eV": 0.83, "onset_of_direct_absorption_at_10_per_μm_eV": 3.86, "direct_absorption_at_589_nm_per_μm": 0, "efficiency_of_an_ideal_solar_cell_0.5_μm_thick_by_direct_absorption_percent": 3.0}, "structure": {"cell": {"a": 7.281, "c": 17.912}, "sites": [["Rb", "6c", 0, 0, 0.3791], ["Pb", "3a", 0, 0, 0], ["Te", "9d", 0.5, 0, 0.5], ["O", "18h", 0.1313, 0.8687, 0.182], ["O", "18h", 0.1462, 0.8538, 0.9374]], "relaxed_in": "r²SCAN", "starting_structure": "a guess, made by putting other elements into another crystal's structure, and relaxing or resizing it with learned potentials"}, "ground_state": {"method": "r²SCAN", "program": "dft", "energy_above_hull_meV_per_atom": 0, "magnetic_order": "none"}, "notes_on_the_results": {"notes": ["Every transition is moved up by 0.94 eV, which makes the least direct gap 2.36 eV, as in HSE06. The band gap in HSE06 is 2.33 eV, and without phonons nothing is absorbed between the two.", "The transition across r²SCAN's least direct gap, at Γ, is forbidden or nearly so: its Kane energy 2|p|²/m is under 0.01 eV. The first transition at that point whose mean Kane energy is 1 eV or more lies 0.87 eV higher.", "Direct absorption that is under 1 per μm, but can still matter in a thick piece, begins at the least direct gap of 2.36 eV.", "The polarisations' onsets lie close together: their spread, from where one reaches 1 per μm to where all do, is 0.02 eV.", "Up to 9 eV, the mean ε₂, smoothed by 0.1 eV, has peaks of 2.1 at 6.2 eV and 2.0 at 7.0 eV.", "The mean index rises by 0.0563 from 656 to 486 nm, for an Abbe number of 16.9, which doesn't count, since the crystal absorbs at or near those wavelengths.", "Sunlight (AM1.5G) offers 8.5 mA/cm² above the band gap of 2.33 eV, of which a film 500 nm thick on a mirror, with no reflection at its front, absorbs 1.6. With only the radiative loss of a perfect absorber with that gap, a film's efficiency would be 3.0%."]}, "run_times": {"this_property": ["HSE06 single point with band energies (18 atoms, 4×4×4 k-mesh, bands at 1 k-point): 33 s on 16 vCPUs (Intel Xeon).", "r²SCAN single point with independent-particle optics (18 atoms, 4×4×4 k-mesh, 134 bands, k·p interpolation between the k-points): 63 s on 4 vCPUs (Intel Xeon).", "r²SCAN single point with independent-particle optics (18 atoms, 4×4×4 k-mesh, 1 k-point for the optics, 24 empty bands): 22 s on 4 vCPUs (Intel Xeon).", "Together these used 14 vCPU-minutes."]}}